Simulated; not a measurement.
{"formula": "GaHfCl5", "space_group": "C2/c", "property": "Bader charges", "method": {"name": "r²SCAN+rVV10, with Bader's analysis of the density", "program": "our DFT code", "known_error": "In our tests on over 100 crystals, our DFT code's and VASP's mean charges of an element differed by 0.01 e in the median, and by about 0.3 e at most, in perchlorates, where our DFT code's match a calculation with all the electrons."}, "notes": ["A Bader charge is not an oxidation state: in a salt it's usually smaller, and in an alloy it also counts how the atoms share the space.", "Our own script averages the atoms' charges, and gives any maximum of the density on a bond between two like atoms of a non-metal or metalloid to those atoms.", "The values leave out spin–orbit coupling.", "The remaining notes are on the crystal's structure and ground state.", "The gap of a halide in r²SCAN+rVV10 is typically 25 to 35% too narrow, by our tests."], "structure": {"cell": {"a": 11.208, "b": 8.031, "c": 9.608, "beta": 113.25}, "sites": [["Ga", "4e", 0, 0.4928, 0.25], ["Hf", "4a", 0, 0, 0], ["Cl", "4e", 0, 0.0963, 0.25], ["Cl", "8f", 0.0873, 0.2728, 0.9822], ["Cl", "8f", 0.2156, 0.1081, 0.6294]], "relaxed_in": "r²SCAN+rVV10", "starting_structure": "a calculated one from the Alexandria database"}, "values": {"mean_charges_e": {"Ga": 0.8, "Hf": 2.49, "Cl": -0.66}, "mean_basin_volumes_Å3": {"Ga": 25.0, "Hf": 11.6, "Cl": 31.6}}, "ground_state": {"method": "r²SCAN+rVV10", "program": "our DFT code", "energy_above_hull_meV_per_atom": 98, "magnetic_order": "none"}, "run_times": {"this_property": ["Our DFT code, r²SCAN+rVV10 single point with Bader charges (14 atoms, 128 k-points): 17 s on 16 vCPUs (Intel Xeon)."]}}